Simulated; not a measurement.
{"formula": "KBiSnI6", "space_group": "P312", "property": "refractive index and optical absorption", "method": {"name": "r²SCAN+rVV10 by independent particles, moved to HSE06's gap, without excitons, local fields, phonons or spin–orbit coupling", "program": "dft", "known_error": "In our tests on 54 crystals with direct gaps over 1.2 eV, it missed the refractive index measured below the gap by 3% on average, while Abbe numbers were about a quarter too high, and absorption near the edge was often only half the measured."}, "notes": ["If p, d or f levels of Bi and I form a band edge, spin–orbit coupling mixes them, which can brighten a weak or forbidden transition, though not one that parity forbids.", "The onsets share the error of HSE06's gap. In our tests on 56 compounds of Tl, Pb or Bi, HSE06 without spin–orbit coupling missed the measured gap by 0.5 eV on average, and was usually too wide.", "The remaining notes are on the crystal's structure and ground state.", "Without spin–orbit coupling, the gap in r²SCAN+rVV10 of a compound of Pb, Bi or Po can be far wider than the real one, as it is in PbTe and Bi₂Te₃.", "With spin–orbit coupling a gap in r²SCAN+rVV10 is usually too narrow, so it needn't be nearer the real one than the gap without."], "caution": "Some of these results are doubtful; see the notes after them.", "values": {"refractive_index_at_long_wavelengths": 2.33, "electronic_permittivity": 5.42, "refractive_index_at_589_nm": 2.54, "refractive_index_at_589_nm_by_polarisation": {"across c": 2.56, "along c": 2.5}, "birefringence_at_long_wavelengths": 0.03, "birefringence_at_589_nm": 0.058, "abbe_number": null, "onset_of_direct_absorption_at_1_per_μm_eV": 2.76, "onset_above_band_gap_eV": 0.11, "onset_of_direct_absorption_at_10_per_μm_eV": 3.55, "direct_absorption_at_589_nm_per_μm": 0, "efficiency_of_an_ideal_solar_cell_0.5_μm_thick_by_direct_absorption_percent": 7.7}, "structure": {"cell": {"a": 7.944, "c": 7.432}, "sites": [["K", "1a", 0, 0, 0], ["Bi", "1d", "1/3", "2/3", 0.5], ["Sn", "1f", "2/3", "1/3", 0.5], ["I", "6l", 0.0076, 0.368, 0.2535]], "relaxed_in": "r²SCAN+rVV10", "starting_structure": "a calculated one from the Alexandria database"}, "ground_state": {"method": "r²SCAN+rVV10", "program": "dft", "energy_above_hull_meV_per_atom": 32, "magnetic_order": "none"}, "notes_on_the_results": {"notes": ["Every transition is moved up by 0.38 eV, which makes the least direct gap 2.65 eV, as in HSE06. That is also its band gap.", "The transition across r²SCAN+rVV10's least direct gap, at A, is weak: its Kane energy 2|p|²/m is 0.15 eV, as a mean over polarisations (0.00 across c and 0.46 along c). The first transition at that point whose mean Kane energy is 1 eV or more lies 0.89 eV higher.", "The polarisations' onsets lie close together: their spread, from where one reaches 1 per μm to where all do, is 0.01 eV.", "Up to 10 eV, the mean ε₂, smoothed by 0.1 eV, has peaks of 15 at 4.1 eV, 7.3 at 5.2 eV and 4.6 at 8.7 eV.", "The mean index rises by 0.2149 from 656 to 486 nm, for an Abbe number of 7.2, which doesn't count, since the crystal absorbs at or near those wavelengths.", "Sunlight (AM1.5G) offers 4.5 mA/cm² above the band gap of 2.65 eV, of which a film 500 nm thick on a mirror, with no reflection at its front, absorbs 3.6. With only the radiative loss of a perfect absorber with that gap, a film's efficiency would be 7.7%.", "Spin–orbit coupling, which is left out, narrows the least direct gap by 0.97 eV, and may move the onsets by as much. The absorption at 589 nm could then be much stronger. A solar cell's efficiency could be far from this one."]}, "run_times": {"this_property": ["HSE06 single point with band energies (9 atoms, 3×3×3 k-mesh, bands at 5 k-points): 30 s on 16 vCPUs (Intel Xeon).", "r²SCAN+rVV10 single point with independent-particle optics (9 atoms, 4×4×4 k-mesh, 137 bands, k·p interpolation between the k-points): 80 s on 4 vCPUs (Intel Xeon).", "r²SCAN+rVV10 single point with independent-particle optics (9 atoms, 4×4×4 k-mesh, 1 k-point for the optics, 22 empty bands): 69 s on 4 vCPUs (Intel Xeon).", "Together these used 18 vCPU-minutes."]}}